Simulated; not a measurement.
{"formula": "KOH", "space_group": "P2_1/c", "property": "relaxed structure and ground state", "method": {"name": "AM05", "program": "VASP 6.6.1", "in_general": "The crystal is relaxed with density functional theory in VASP, a plane-wave PAW code, using AM05, a GGA functional, with spin. DFT starts from a learned potential's guess (PET-MAD or PET-OMat) where that lies near the starting structure, and from the starting structure too where the guess goes far. A few collinear magnetic orders are tried wherever a moment survives, and the relaxation keeps the starting symmetry unless such an order lowers it. All this is at 0 K, for perfectly ordered crystals, without zero-point energy, spin–orbit coupling, a Hubbard U or long-range dispersion forces. VASP gives the energies, forces and stresses, and our own optimiser moves the atoms and the cell, with the stress corrected for the finite cutoff.", "caveats": ["When hot, KOH is cubic, with its OH ions oriented at random. This is an ordered monoclinic form."]}, "structure": {"cell": {"a": 5.587, "b": 3.975, "c": 7.948, "beta": 111.16}, "sites": [["K", "4e", 0.2197, 0.2486, 0.4304], ["O", "4e", 0.2968, 0.7241, 0.2012], ["H", "4e", 0.4373, 0.6077, 0.7345]], "relaxed_in": "AM05", "starting_structure": "a measured one, of the deuterated compound, from the Crystallography Open Database", "before_relaxation": {"space_group": "P2_1/c", "cell": {"a": 5.903, "b": 3.942, "c": 7.922, "beta": 113.95}, "sites": [["K", "4e", 0.205, 0.243, 0.441], ["O", "4e", 0.266, 0.736, 0.211], ["H", "4e", 0.431, 0.639, 0.737]]}}, "values": {"volume_Å3_per_atom": 13.72, "density_g_per_cm3": 2.26, "band_gap_eV": 3.89, "least_direct_gap_eV": 3.91, "magnetic_order": "none"}, "measured": ["Measured at an unlisted temperature: a = 5.903 Å, b = 3.942 Å, c = 7.922 Å and β = 113.95° (Mach et al., Zeitschrift für anorganische und allgemeine Chemie 553, 187, 1987; COD 1538672). That crystal had deuterium in place of hydrogen. The relaxed volume is 2.3% smaller. In the measured cell, the relaxed fractional coordinates put every atom within 0.23 Å of its measured place."], "notes_on_the_results": {"notes": ["Relaxed KOH: space group P2_1/c, 12 atoms in the primitive cell, 13.72 Å³ per atom, 2.26 g/cm³", "Neighbours: K has 7 O at 2.69 to 3.23 Å. O has 1 H at 0.99 Å and 7 K at 2.69 to 3.23 Å. H has 1 O at 0.99 Å, and faces 1 O at 1.91 Å (O–H···O 179°). The shortest K–K distance is 3.53 Å.", "The strongest bonds, judged by their lengths, form a three-dimensional network, which would be layers without the K–O bonds of 3.19 Å or more.", "DFT ends in this structure both from the starting structure and from a learned potential's guess.", "Elemental O couldn't be calculated in AM05, so there is no formation energy.", "Magnetism: no moments survive from a start with parallel spins.", "Band gap (AM05): 3.89 eV, indirect, from the zone-boundary point k = (0.5, 0, 0) to Γ. The least direct gap is 3.91 eV, at Γ. Here k is in the reciprocal axes of the conventional cell."]}, "run_times": {"this_calculation": ["VASP, AM05 single point, 3 runs (12 atoms): from 29 s (36 k-points, spin-polarised, light settings) to 37 s (120 k-points) on 16 vCPUs, summing to 1.7 min.", "The learned potential PET-OMat, finite-difference Hessian to precondition DFT's relaxation, 3 runs (12 atoms): 10 s each on 4 vCPUs (Intel Xeon), summing to 30 s.", "VASP, AM05 relaxation, 3 runs (12 atoms): from 77 s (36 k-points, 3 steps) to 3.1 min (36 k-points, 6 steps) on 16 vCPUs (AMD EPYC), summing to 7.2 min.", "VASP, AM05 single point with band energies (12 atoms, 60 k-points, bands at 156 k-points): 69 s on 16 vCPUs (Intel Xeon).", "Together these used 2.7 vCPU-hours."]}}